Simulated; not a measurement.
{"formula": "Mn2HfWO8", "space_group": "Cmmm", "property": "Raman spectrum", "method": {"name": "harmonic modes at Γ, from force constants by displacements in r²SCAN+U, and Raman tensors by perturbation theory in PBEsol, with Placzek's formula for a powder's areas at 532 nm and 300 K, off resonance", "program": "The DFT code, with our own scripts for the modes, their symmetries and their areas", "known_error": "In our tests on 11 magnets with a gap, ten of them with a U, half of 62 measured Raman lines were met within 1.2%, and nine in ten within 3.8%."}, "notes": ["Strongest means of largest area. Widths aren't calculated, and a narrow line may stand taller.", "At third order the DFT code takes a magnet only in a GGA without a U, whose gap is usually far too narrow, and the response may then be several times too large. So the lines' areas, the permittivity and any longitudinal frequency are unsettled, and nothing that rests on them counts as a value.", "Only a few kinds of bond are examined in naming a mode's motion, so it may also stretch others.", "The magnetic order has less symmetry than the atoms, and the modes are averaged over its domains, so any splitting that it causes is left out.", "Scattering by magnons is left out.", "The values leave out spin–orbit coupling.", "The remaining notes are on the crystal's structure and ground state.", "In our tests on oxides, the gap in r²SCAN with a U missed measured ones by 0.5 eV on average, and was about as often too wide as too narrow.", "r²SCAN+U can choose the wrong magnetic order, or give one to a crystal that really has none."], "caution": "Some of these results are doubtful; see the notes after them.", "structure": {"cell": {"a": 6.509, "b": 7.029, "c": 6.022}, "sites": [["Mn", "4k", 0, 0, 0.2491], ["Hf", "2b", 0.5, 0, 0], ["W", "2c", 0.5, 0, 0.5], ["O", "4g", 0.1848, 0, 0], ["O", "4h", 0.1973, 0, 0.5], ["O", "8n", 0, 0.3162, 0.2687]], "relaxed_in": "r²SCAN+U (U = 1.7 eV on Mn and 3 eV on W)", "starting_structure": "a calculated one from the Alexandria database"}, "values": {"lines_allowed_by_symmetry": 15, "strongest_line_cm-1": null, "strongest_line_percent_of_area": null, "strongest_line_efficiency_1e-9_per_cm_per_sr": null, "total_efficiency_1e-9_per_cm_per_sr": null, "lines": [{"frequency_cm-1": 124, "symmetry": "B1g", "area_percent_of_strongest": null, "kinetic_energy_and_motion": "O 100%"}, {"frequency_cm-1": 171, "symmetry": "B3g", "area_percent_of_strongest": null, "kinetic_energy_and_motion": "Mn 100%"}, {"frequency_cm-1": 241, "symmetry": "B2g", "area_percent_of_strongest": null, "kinetic_energy_and_motion": "Mn 76%, O 24%"}, {"frequency_cm-1": 275, "symmetry": "B1g", "area_percent_of_strongest": null, "kinetic_energy_and_motion": "O 100%"}, {"frequency_cm-1": 295, "symmetry": "B2g", "area_percent_of_strongest": null, "kinetic_energy_and_motion": "O 90%"}, {"frequency_cm-1": 389, "symmetry": "B2g", "area_percent_of_strongest": null, "kinetic_energy_and_motion": "O 93%; stretches Mn–O"}, {"frequency_cm-1": 391, "symmetry": "Ag", "area_percent_of_strongest": null, "kinetic_energy_and_motion": "Mn 98%"}, {"frequency_cm-1": 403, "symmetry": "B1g", "area_percent_of_strongest": null, "kinetic_energy_and_motion": "O 100%"}, {"frequency_cm-1": 487, "symmetry": "B3g", "area_percent_of_strongest": null, "kinetic_energy_and_motion": "O 100%"}, {"frequency_cm-1": 487, "symmetry": "B2g", "area_percent_of_strongest": null, "kinetic_energy_and_motion": "O 93%; stretches Mn–O"}, {"frequency_cm-1": 603, "symmetry": "Ag", "area_percent_of_strongest": null, "kinetic_energy_and_motion": "O 100%; stretches W–O and Mn–O"}, {"frequency_cm-1": 621, "symmetry": "B3g", "area_percent_of_strongest": null, "kinetic_energy_and_motion": "O 100%; stretches W–O"}, {"frequency_cm-1": 635, "symmetry": "Ag", "area_percent_of_strongest": null, "kinetic_energy_and_motion": "O 100%; stretches Mn–O"}, {"frequency_cm-1": 774, "symmetry": "Ag", "area_percent_of_strongest": null, "kinetic_energy_and_motion": "O 99%; stretches Mn–O"}, {"frequency_cm-1": 815, "symmetry": "Ag", "area_percent_of_strongest": null, "kinetic_energy_and_motion": "O 99%; stretches W–O"}], "optical_modes_by_where_symmetry_allows_them": {"Raman": "5Ag + 3B1g + 4B2g + 3B3g", "infrared": "6B1u + 6B2u + 5B3u", "neither Raman nor infrared": "Au"}, "mean_electronic_permittivity_in_PBEsol": null}, "ground_state": {"method": "r²SCAN+U", "program": "dft", "energy_above_hull_meV_per_atom": 52, "magnetic_order": "antiferromagnetic"}, "notes_on_the_results": {"notes": ["Those differ slightly, which adds to the error of any difference between the runs, and can by itself fail a check.", "By the unsettled areas, the line of largest area, at 815 cm⁻¹ and of symmetry Ag, has an efficiency of 18689 × 10⁻⁹ per cm and steradian, and 48% of the area of all the lines. Together, they have 39328 × 10⁻⁹ per cm and steradian.", "The line at 635 cm⁻¹ is 85% as strong as the strongest, so a small error could make them change places.", "In the vibration at 815 cm⁻¹, with the largest move of an atom taken as 0.1 Å, the first-order changes of length include +0.10 Å for W–O (1.90 to 1.97 Å long) and −0.07 to 0.00 Å for Mn–O (1.92 to 2.23 Å long, and changing most at 2.23).", "For the three strongest lines by the unsettled areas, the sites with at least 15% of the kinetic energy are: O3 (66%) and O2 (33%) in the Ag line at 815 cm⁻¹; O3 (75%) and O2 (21%) in the Ag line at 635 cm⁻¹; O2 (44%), O3 (39%) and O1 (17%) in the Ag line at 603 cm⁻¹. An element's sites are numbered in the structure's order.", "With a least direct gap of only 0.47 eV in PBEsol, the Raman strengths are rough, and in our test a gap of 1.2 eV gave ZnO the wrong strongest line. They grow fast as a gap narrows, so any error in the gap shows in them, and a laser of 2.33 eV that is near the real gap, or above it, gives other strengths, by resonance.", "A separate calculation of its harmonic spectrum, by frozen waves, found no imaginary mode at its own wavevectors."]}, "run_times": {"this_property": ["r²SCAN+U finite-difference Γ-point phonons with their ground state, 2 runs (24 atoms, spin-polarised): 25 min (105 k-points) and 59 min (320 k-points) on 16 vCPUs (Intel Xeon).", "PBEsol single point (24 atoms, 36 k-points, spin-polarised): 9 s on 4 vCPUs (AMD EPYC).", "PBEsol DFPT Raman tensors and χ⁽²⁾ with their ground state (24 atoms, 60 k-points, 480-point k-mesh for the field's response in a reduced basis, spin-polarised): 68 min on 32 vCPUs (AMD EPYC).", "PBEsol single point (24 atoms, 36 k-points, spin-polarised): 18 s on 4 vCPUs (AMD EPYC).", "PBEsol single point (24 atoms, 144 k-points, spin-polarised): 55 s on 16 vCPUs (Intel Xeon).", "PBEsol single point with band energies, 2 runs (24 atoms, 144 k-points, spin-polarised): 43 s (bands at 5 k-points) and 90 s (bands at 120 k-points) on 16 vCPUs (Intel Xeon).", "Together these used 60 vCPU-hours."]}}